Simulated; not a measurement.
{"formula": "NbV2S", "space_group": "Cmcm", "property": "optical response and colour of a metal", "method": {"name": "r²SCAN", "program": "dft", "known_error": "In our tests on 21 metals, its reflectance near 633 nm missed the measured one by 4 percentage points in the median, but by 19 to 28 in copper, TiN and AuAl₂, and in an earlier test by 38 in VN."}, "notes": ["The spectrum is that of independent particles, without local fields or spin–orbit coupling. The free electrons' damping isn't calculated, but taken as 0.1 eV. The transitions between bands are smeared by 0.1 eV, and their lifetimes, which would smooth peaks and dips, are left out.", "A reflectance is a flat surface's at normal incidence, and the colour is that of its mirror reflection in daylight. They and ε are means over polarisations. The film is free-standing and has that mean ε, and the sunlight is AM1.5G. The sphere is far smaller than the wavelength, and a value for a range is a mean over photon energy.", "The lowest plasmon is taken as the first energy at which ε₁ rises through zero with an ε₂ under 2, or under 5 if that zero is sharp. The strongest peak of energy loss can lie far higher. Over 8 eV ε₁ often grazes zero, so the plasmon can be many eV wide, and another zero could have counted. Its energy hasn't been tested against measurement."], "structure": {"cell": {"a": 3.283, "b": 9.221, "c": 7.227}, "sites": [["Nb", "4c", 0, 0.0462, 0.25], ["V", "8f", 0, 0.3515, 0.0537], ["S", "4c", 0, 0.7615, 0.25]], "relaxed_in": "r²SCAN", "starting_structure": "a calculated one from the Alexandria database"}, "values": {"unscreened_plasma_energy_of_free_electrons_eV": 3.97, "least_unscreened_plasma_energy_over_polarisations_eV": 3.67, "polarisation_of_plasmon_and_onset": "along c", "lowest_plasmon_eV": 23.01, "interband_onset_eV": null, "reflectance_percent": {"450 nm": 54, "550 nm": 57, "633 nm": 58, "650 nm": 58}, "permittivity_at_633_nm": {"ε1": 0.05, "ε2": 26}, "interband_ε2": {"0.5 eV": 96, "0.75 eV": 59, "1 eV": 55, "1.25 eV": 40, "1.5 eV": 31, "2 eV": 26, "3 eV": 20, "5 eV": 10}, "colour_CIELAB": {"L*": 80, "a*": 0, "b*": 2, "C*": 2}, "sunlight_absorbed_by_an_opaque_piece_percent": 38, "daylight_through_a_10_nm_film_percent": 18, "width_of_hyperbolic_range_eV": 0.0, "absorption_of_a_small_sphere_in_water_um2_per_um3": {"400 to 700 nm": 11, "700 to 1350 nm": 4.1}, "mean_interband_ε2_from_800_to_2500_nm": 53}, "ground_state": {"method": "r²SCAN", "program": "dft", "energy_above_hull_meV_per_atom": 50, "magnetic_order": "none"}, "notes_on_the_results": {"notes": ["The free electrons' plasma energy is 3.97 eV (3.7 along a, 3.7 along b and 4.5 along c). The plasmon is given for light polarised along c, where the crystal conducts best. That polarisation's ε₁ first rises through zero at 1.67 eV, but with an ε₂ of 23 that is too damped to count as a plasmon. The lowest zero that is sharp, or has little loss, is the plasmon at 23.01 eV.", "For light polarised along c, the ε₂ of the transitions between bands is already over 1 at 0.3 eV, the lowest energy that is looked at, so no onset is given. A clear window, in which it stays under 1 just above the plasmon, is looked for only where the plasmon lies under 5 eV.", "At 633 nm, by axis, ε is −2.8 + 25i along a, 0.56 + 29i along b and 2.4 + 24i along c. Depending on the polarisation, it reflects 59% along a, 59% along b and 55% along c, a contrast of 4 points.", "The absorption of a small sphere of it in water has no strong, clear peak between 0.5 and 5 eV, but rises to 51 μm² per μm³ by 5 eV. The sphere's plasmon needs ε₁ near −3.5 and a small ε₂.", "From 1.51 eV to 3.32 eV, ε₁ is negative for one polarisation and positive for another, and that is the widest of several such stretches. But to count as hyperbolic it has to be larger in size than ε₂ in both, and no such range is 0.05 eV wide. Within that stretch it comes nearest at 1.82 eV, where ε is −5.1 + 29i along a, 1.8 + 30i along b and 2.7 + 24i along c."]}, "run_times": {"this_property": ["r²SCAN single point with independent-particle optics (8 atoms, 600 k-points, 65 empty bands, k·p interpolation between the k-points): 30 min on 4 vCPUs (AMD EPYC)."]}}